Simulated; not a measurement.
{"material": "amorphous Zn₂₉In₂₇Ge₂₃Sn₂₁ oxide", "family": "amorphous oxide semiconductors", "design": {"base": "Sn", "second": "In", "second_percent": 27, "third": "Ge", "third_percent": 23, "fourth": "Zn", "fourth_percent": 29}, "nominal_atomic_percent": {"Ge": 8.93, "In": 10.49, "O": 61.17, "Sn": 8.16, "Zn": 11.26}, "method": "One cell of this glass, which learned potentials quenched from the melt and DFT then relaxed. One cell's values scatter about the glass's. Springs kept the hot anions from pairing. So fast a quench leaves more disorder than a real glass has, and the composition may really crystallise or unmix. VASP then calculated the cells in r²SCAN+rVV10 at one k-point, without spin. A cell counts as relaxed if no force is over 0.15 eV/Å. A learned potential proposes how the ions follow a strain or a field, and directions in which it slides are pinned. That can leave one cell's modulus a fifth too high. The moduli are Voigt's averages, an upper bound. Neighbours are counted within 1.32 times the cation's usual distance to its three nearest anions, and their means are over the cations. The mean bond length averages each kind of bond's median. The formation energy is from the elements' crystals and molecules, whose runs had their own cutoff and k-meshes, with no correction. The electrons' responses are plain r²SCAN's. ε∞ is from our DFT code, by perturbation theory on a 3×3×3 mesh, with the cells as VASP had relaxed them. The ions' part of κ is VASP's, with Born charges from a finite field at one k-point. The spectrum is VASP's, of independent electrons on a 3×3×3 mesh, with the empty bands raised by HSE06's shift. Tauc's line is fitted where α is 30,000 to 200,000 per cm, and no gap is given where it ends well below the cells' lowest transitions. The index is at 633 nm, from our DFT code's ε∞, with that spectrum's dispersion.", "check_against_measurements": {"summary": "Against measurements on dense films and bulk glasses of oxides and oxynitrides, this method's mean error, and its root-mean-square error in a change, were: density 1% low and 5% (45 cases); Young's modulus 18% low and 21% (29 cases); index 1% high and 3% (34 cases); dielectric constant κ 3% low and 37% (76 cases); Tauc gap 13% low and 23% (31 cases, and 1 with no value). Over amorphous materials of all sorts, they were 1% high and 2% for 50 bond lengths, and 1% high and 13% for 53 coordination numbers. No formation energy or thermal conductivity was compared. Those cases had ε∞ from VASP's finite field at one k-point, so the index and κ with our DFT code's ε∞ haven't been compared with measurements.", "properties": {"density": {"bar": "met", "least_change_taken_as_resolved": "12%"}, "Young's modulus": {"bar": "missed, with an error in a change of 21% (23% among films), against a bar of 11% and 64% for predicting no change", "least_change_taken_as_resolved": "26%"}, "refractive index": {"bar": "missed, with an error in a change of 4.1% among films, against a bar of 3.5% and 19% for predicting no change", "least_change_taken_as_resolved": "7%"}, "dielectric constant κ": {"bar": "missed, with an error in a change of 37% (45% among films), against a bar of 15% and 90% for predicting no change", "least_change_taken_as_resolved": "57%"}, "mean bond length": {"bar": "missed, with an error in a change of 2.7% among films, against a bar of 2% and 22% for predicting no change", "least_change_taken_as_resolved": "4%"}, "mean coordination number": {"bar": "missed, with an error in a change of 13% (15% among films), against a bar of 10% and 69% for predicting no change", "least_change_taken_as_resolved": "17%"}}}, "atoms_in_the_cell": {"Ge": 9, "In": 10, "O": 60, "Sn": 8, "Zn": 11}, "density_g_per_cm3": 5.975, "youngs_modulus_gpa": 113.077, "mean_coordination": 5.079, "mean_bond_length_angstrom": 2.022, "formation_energy_ev_per_atom": -1.737, "static_dielectric_constant": 13.642, "refractive_index": 2.058, "bulk_modulus_gpa": 110.707, "shear_modulus_gpa": 42.518, "electronic_dielectric_constant": 4.039, "hse06_gap_between_levels_at_gamma_ev": 2.339, "failures": [], "structure_from_the_learned_potential": {"cubic_cell_side_angstrom": 10.736, "positions_angstrom": {"Ge": [[8.067, 7.088, 7.347], [1.165, 8.555, 5.009], [6.119, 2.654, 3.022], [2.613, 4.558, 3.584], [1.529, 10.498, 9.299], [8.526, 9.226, 4.69], [7.496, 3.37, 0.301], [3.582, 10.078, 6.993], [10.572, 3.261, 6.98]], "In": [[4.685, 7.222, 7.181], [6.921, 10.53, 7.469], [4.508, 5.371, 1.462], [9.617, 5.991, 9.729], [6.801, 5.497, 4.891], [2.31, 7.404, 9.561], [6.075, 8.712, 2.167], [8.794, 0.601, 2.078], [8.495, 9.303, 10.239], [8.246, 6.21, 1.999]], "O": [[4.076, 2.944, 7.504], [8.899, 3.011, 6.118], [8.724, 4.651, 0.588], [6.776, 9.337, 4.028], [4.689, 0.355, 8.192], [4.188, 9.24, 3.329], [3.746, 8.734, 8.51], [0.838, 8.925, 8.991], [0.036, 4.882, 6.263], [6.566, 0.922, 5.669], [5.122, 9.34, 6.33], [1.473, 3.528, 7.925], [5.26, 1.069, 0.008], [8.03, 8.993, 6.401], [2.993, 6.209, 7.833], [6.493, 7.073, 7.995], [9.113, 0.078, 4.175], [9.621, 3.124, 8.524], [0.692, 2.058, 5.942], [4.493, 8.785, 0.786], [2.427, 0.762, 2.051], [2.084, 0.184, 7.667], [3.191, 6.156, 3.032], [3.559, 0.583, 5.62], [9.005, 10.556, 8.565], [2.847, 10.392, 10.441], [2.71, 8.683, 5.832], [9.18, 7.804, 8.542], [8.54, 5.426, 8.097], [6.626, 9.46, 9.274], [9.116, 7.452, 0.501], [7.444, 9.896, 1.248], [9.12, 8.052, 3.45], [8.364, 1.873, 0.291], [10.119, 9.965, 1.046], [5.119, 6.618, 5.237], [0.579, 1.054, 9.918], [0.979, 3.491, 0.439], [2.98, 4.234, 5.261], [8.461, 4.971, 3.673], [7.765, 2.171, 3.144], [8.508, 6.58, 5.684], [0.843, 4.206, 3.619], [5.615, 3.872, 4.133], [3.566, 2.927, 10.231], [1.688, 8.125, 0.89], [3.389, 5.74, 10.526], [3.462, 3.659, 2.309], [1.067, 6.798, 4.946], [6.194, 6.584, 2.095], [10.447, 6.173, 2.395], [6.146, 3.615, 1.473], [10.413, 2.04, 2.411], [6.355, 4.462, 6.635], [5.109, 1.227, 3.009], [1.252, 9.043, 3.285], [6.577, 3.84, 9.611], [10.472, 9.172, 5.738], [6.937, 1.81, 8.227], [0.871, 5.855, 9.592]], "Sn": [[5.206, 10.627, 4.627], [2.793, 9.569, 1.772], [10.153, 5.744, 4.519], [7.72, 3.61, 7.748], [5.09, 2.253, 9.057], [4.833, 9.968, 9.914], [2.129, 4.244, 9.76], [10.625, 8.201, 1.886]], "Zn": [[4.764, 3.622, 5.906], [3.839, 1.873, 1.244], [8.217, 1.639, 4.996], [10.628, 4.128, 1.82], [10.146, 9.287, 7.615], [0.345, 2.119, 4.125], [2.508, 2.028, 6.806], [9.474, 1.444, 9.443], [1.936, 5.267, 6.614], [3.814, 7.542, 4.27], [0.995, 1.593, 1.007]]}}, "structure_relaxed_by_dft": {"cubic_cell_side_angstrom": 10.718, "positions_angstrom": {"Ge": [[8.047, 7.098, 7.323], [1.172, 8.544, 5.006], [6.105, 2.646, 3.021], [2.596, 4.537, 3.571], [1.519, 10.485, 9.296], [8.515, 9.201, 4.683], [7.476, 3.359, 0.299], [3.571, 10.06, 6.994], [10.562, 3.251, 6.979]], "In": [[4.676, 7.212, 7.168], [6.916, 10.516, 7.462], [4.505, 5.345, 1.452], [9.601, 5.973, 9.701], [6.797, 5.498, 4.859], [2.316, 7.387, 9.552], [6.07, 8.691, 2.166], [8.784, 0.594, 2.069], [8.492, 9.282, 10.22], [8.237, 6.204, 2.0]], "O": [[4.079, 2.937, 7.486], [8.887, 3.01, 6.11], [8.71, 4.636, 0.591], [6.769, 9.323, 4.02], [4.674, 0.36, 8.194], [4.173, 9.226, 3.334], [3.739, 8.725, 8.511], [0.833, 8.904, 8.999], [0.03, 4.879, 6.262], [6.554, 0.927, 5.659], [5.124, 9.329, 6.33], [1.474, 3.51, 7.915], [5.265, 1.07, 0.019], [8.005, 8.966, 6.395], [2.986, 6.208, 7.814], [6.475, 7.072, 7.993], [9.103, 0.078, 4.167], [9.598, 3.139, 8.525], [0.685, 2.038, 5.931], [4.487, 8.766, 0.795], [2.416, 0.767, 2.074], [2.071, 0.183, 7.66], [3.175, 6.136, 3.005], [3.552, 0.585, 5.615], [8.991, 10.539, 8.538], [2.847, 10.386, 10.439], [2.709, 8.676, 5.842], [9.167, 7.794, 8.531], [8.517, 5.427, 8.069], [6.621, 9.441, 9.264], [9.104, 7.433, 0.498], [7.429, 9.882, 1.239], [9.102, 8.037, 3.426], [8.339, 1.855, 0.287], [10.114, 9.94, 1.036], [5.123, 6.622, 5.222], [0.574, 1.07, 9.905], [0.988, 3.501, 0.453], [2.964, 4.222, 5.253], [8.458, 4.939, 3.655], [7.757, 2.168, 3.132], [8.507, 6.582, 5.653], [0.823, 4.18, 3.621], [5.596, 3.881, 4.115], [3.56, 2.923, 10.217], [1.695, 8.105, 0.889], [3.395, 5.73, 10.497], [3.457, 3.638, 2.303], [1.076, 6.783, 4.94], [6.183, 6.563, 2.105], [10.449, 6.162, 2.398], [6.124, 3.608, 1.468], [10.385, 2.032, 2.398], [6.35, 4.473, 6.608], [5.097, 1.212, 3.007], [1.247, 9.033, 3.282], [6.556, 3.847, 9.593], [10.445, 9.149, 5.726], [6.933, 1.81, 8.215], [0.87, 5.849, 9.565]], "Sn": [[5.195, 10.601, 4.625], [2.784, 9.56, 1.78], [10.145, 5.715, 4.513], [7.702, 3.615, 7.727], [5.08, 2.252, 9.045], [4.834, 9.95, 9.909], [2.123, 4.238, 9.739], [10.615, 8.176, 1.875]], "Zn": [[4.752, 3.639, 5.891], [3.832, 1.871, 1.246], [8.212, 1.639, 4.988], [10.562, 4.103, 1.809], [10.149, 9.266, 7.605], [0.345, 2.117, 4.112], [2.509, 2.02, 6.778], [9.451, 1.446, 9.417], [1.927, 5.28, 6.594], [3.806, 7.51, 4.241], [1.003, 1.603, 1.01]]}}, "run_times": ["r²SCAN response to a field in our DFT code, 4 runs (98 to 100 atoms): 28 to 29 s each on one H100."]}